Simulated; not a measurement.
{"formula": "K8Bi2Se", "space_group": "Immm", "property": "Bader charges", "method": {"name": "r²SCAN+rVV10, with Bader's analysis of the density", "program": "our DFT code", "known_error": "In our tests on over 100 crystals, our DFT code's and VASP's mean charges of an element differed by 0.01 e in the median, and by about 0.3 e at most, in perchlorates, where our DFT code's match a calculation with all the electrons."}, "notes": ["A Bader charge is not an oxidation state: in a salt it's usually smaller, and in an alloy it also counts how the atoms share the space.", "Our own script averages the atoms' charges, and gives any maximum of the density on a bond between two like atoms of a non-metal or metalloid to those atoms.", "The values leave out spin–orbit coupling.", "The remaining notes are on the crystal's structure and ground state.", "The ground state's two gaps alone don't show whether spin–orbit coupling has inverted the bands.", "Without spin–orbit coupling, the gap in r²SCAN+rVV10 of a compound of Pb, Bi or Po can be far wider than the real one, as it is in PbTe and Bi₂Te₃.", "With spin–orbit coupling a gap in r²SCAN+rVV10 is usually too narrow, unless the bands are inverted, so it needn't be nearer the real one than the gap without."], "structure": {"cell": {"a": 5.989, "b": 7.945, "c": 18.124}, "sites": [["K", "4g", 0, 0.2562, 0], ["K", "4i", 0, 0, 0.2], ["K", "8l", 0, 0.2464, 0.3592], ["Bi", "4j", 0.5, 0, 0.3242], ["Se", "2b", 0, 0.5, 0.5]], "relaxed_in": "r²SCAN+rVV10", "starting_structure": "a calculated one from the Alexandria database"}, "values": {"mean_charges_e": {"K": 0.71, "Bi": -2.05, "Se": -1.6}, "mean_basin_volumes_Å3": {"K": 26.2, "Bi": 78.2, "Se": 61.0}}, "ground_state": {"method": "r²SCAN+rVV10", "program": "our DFT code", "energy_above_hull_meV_per_atom": 21, "magnetic_order": "none"}, "run_times": {"this_property": ["Our DFT code, r²SCAN+rVV10 single point with Bader charges (11 atoms, 96 k-points): 40 s on 4 vCPUs (Intel Xeon)."]}}